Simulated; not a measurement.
{"formula": "YRu2Si2", "space_group": "I4/mmm", "property": "surface energy and work function", "of": {"face": "(1 0 3)", "termination": "Ru, with Si at 0.38 Å beneath it as cut"}, "method": {"name": "r²SCAN on a slab", "program": "dft", "known_error": "In our r²SCAN tests, work functions were 0.2 eV too low on average and up to 0.7 (37 faces of 16 crystals), and five elements' mean surface energies within 21% of measurement; compounds' are untested."}, "notes": ["The surface stress is rough: in our test on one face of a metal, it went from 0.8 to 1.9 N/m with the mesh and the thickness.", "The slab is bare and stoichiometric. A learned potential (PET-OMat) chose its cut and starting positions, from which r²SCAN relaxed it. A reconstruction may have been missed, and no other thickness was tried."], "structure": {"cell": {"a": 4.166, "c": 9.533}, "sites": [["Y", "2a", 0, 0, 0], ["Ru", "4d", 0, 0.5, 0.25], ["Si", "4e", 0, 0, 0.367]], "relaxed_in": "r²SCAN", "starting_structure": "a calculated one from the Materials Project", "slab": {"atoms": 30, "thickness_A": 15.2, "surface_cell": {"a": 4.17, "b": 8.13, "gamma": 104.8}}}, "values": {"surface_energy_J_per_m2": 1.83, "work_function_eV": 4.24, "tensile_surface_stress_averaged_over_directions_N_per_m": 0.9, "outer_atoms_move_out_from_slab_middle_A": {"Ru": -0.09}}, "ground_state": {"method": "r²SCAN", "program": "dft", "energy_above_hull_meV_per_atom": 0, "magnetic_order": "none"}, "notes_on_the_results": {"notes": ["The cut breaks 18.3 Y–Ru (3.17 Å), 12.2 Y–Si (3.21 Å), 6.1 Ru–Ru (2.95 Å), 6.1 Ru–Si (2.36 Å) and 3.1 Si–Si (2.54 Å) bonds per nm², for the two new faces together."]}, "run_times": {"this_property": ["The learned potential PET-OMat, first guess at the structure, which DFT may not use (5 atoms): 10 s on 4 vCPUs (Intel Xeon).", "The learned potential PET-OMat, screening and relaxations of candidate slabs, 3 runs (at most 112 atoms): from 28 s (1 face) to 3.1 min (12 faces) on 16 vCPUs (AMD EPYC), summing to 4.2 min.", "r²SCAN relaxation in a fixed cell, 4 runs (cell with vacuum): from 10 s (15 atoms, 81 k-points, 5 steps) to 49 s (30 atoms, 45 k-points, 5 steps) on 16 vCPUs (AMD EPYC), summing to 1.9 min.", "r²SCAN single point, 4 runs: from 25 s (15 atoms, 169 k-points, cell with vacuum) to 51 s (5 atoms, 2,366 k-points) on 4 vCPUs (AMD EPYC), summing to 2.3 min.", "r²SCAN single point, 4 runs: from 18 s (10 atoms, 1,400 k-points) to 43 s (30 atoms, 91 k-points, cell with vacuum) on 16 vCPUs (AMD EPYC), summing to 2.0 min.", "Together these used 2.3 vCPU-hours.", "These runs were for 4 cuts of its faces together."]}}